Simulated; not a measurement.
{"formula": "CeCrBO5", "space_group": "C2/c", "property": "refractive index and optical absorption", "method": {"name": "r²SCAN+U by independent particles, moved to HSE06's gap, without excitons, local fields, phonons or spin–orbit coupling", "program": "dft", "known_error": "We have no test on magnets, and in our tests on 54 other crystals with direct gaps over 1.2 eV, it missed the refractive index measured below the gap by 3% on average."}, "notes": ["The onsets share the error of HSE06's gap. In our tests on 44 magnetic insulators of 3d metals, HSE06 missed the measured gap, mostly an edge of absorption, by 0.7 eV on average, and was usually too wide.", "Coordinates of k are in the reciprocal axes of the conventional cell.", "The remaining notes are on the crystal's structure and ground state.", "In our tests on oxides, the gap in r²SCAN with a U missed measured ones by 0.5 eV on average, and was about as often too wide as too narrow.", "r²SCAN+U can choose the wrong magnetic order, or give one to a crystal that really has none."], "caution": "Some of these results are doubtful; see the notes after them.", "values": {"refractive_index_at_long_wavelengths": 2.31, "electronic_permittivity": 5.32, "refractive_index_at_589_nm": 2.57, "refractive_index_at_589_nm_by_polarisation": {"at 24° from a": 2.33, "at 45° from c": 2.42, "along b": 2.94}, "birefringence_at_long_wavelengths": 0.367, "birefringence_at_589_nm": 0.611, "abbe_number": null, "onset_of_direct_absorption_at_1_per_μm_eV": 1.99, "onset_above_band_gap_eV": 0.03, "onset_of_direct_absorption_at_10_per_μm_eV": 2.45, "direct_absorption_at_589_nm_per_μm": 2.5, "efficiency_of_an_ideal_solar_cell_0.5_μm_thick_by_direct_absorption_percent": 22.0}, "structure": {"cell": {"a": 6.286, "b": 8.409, "c": 6.712, "beta": 111.44}, "sites": [["Ce", "4e", 0, 0.3429, 0.25], ["Cr", "4a", 0, 0, 0], ["B", "4e", 0, 0.6855, 0.25], ["O", "4e", 0, 0.0922, 0.25], ["O", "8f", 0.1067, 0.2153, 0.6307], ["O", "8f", 0.1666, 0.4245, 0.9126]], "relaxed_in": "r²SCAN+U (U = 1 eV on Ce and 1 eV on Cr)", "starting_structure": "a calculated one from the Alexandria database"}, "ground_state": {"method": "r²SCAN+U", "program": "dft", "energy_above_hull_meV_per_atom": 91, "magnetic_order": "ferromagnetic"}, "notes_on_the_results": {"notes": ["Every transition is moved up by 1.36 eV, which makes the least direct gap 1.98 eV, as in HSE06. That is also its band gap, to within 0.02 eV.", "The transition across r²SCAN+U's least direct gap, at a point near k = (0, 0.5, 0), is forbidden or nearly so: its Kane energy 2|p|²/m is under 0.01 eV. No transition at that point up to 3.0 eV higher has a mean Kane energy of 1 eV.", "Some polarisation reaches 1 per μm at 1.98 eV, and at 2.47 eV all of them do, a spread of 0.50 eV. The first polarisation lies along b and the last nearly perpendicular to the bc plane, 90° apart.", "Up to 9 eV, the mean ε₂, smoothed by 0.1 eV, has peaks of 3.1 at 3.2 eV, 3.9 at 4.6 eV and 4.1 at 7.6 eV.", "Light of 589 nm lies above the direct gap, so the index there is the real part of a complex one, which we haven't tested and which can change fast with the wavelength. The mean index rises by 0.0242 from 656 to 486 nm, for an Abbe number of 65.1, which doesn't count, since the crystal absorbs at or near those wavelengths.", "Sunlight (AM1.5G) offers 15.5 mA/cm² above the band gap of 1.96 eV, of which a film 500 nm thick on a mirror, with no reflection at its front, absorbs 14.4. With only the radiative loss of a perfect absorber with that gap, a film's efficiency would be 22.0%. That is as uncertain as the absorption near the edge.", "The shift exceeds the gap that it corrects, so the strength of the absorption near the edge is uncertain. Where that absorption is strong, the index is uncertain too, even at long wavelengths. In a magnet one shift for all transitions is crude, and those within an ion's own shell, which colour many such crystals, are missing. r²SCAN+U misplaces the f levels of Ce, so the transitions from or to them are unreliable."]}, "run_times": {"this_property": ["HSE06 single point with band energies (16 atoms, 45 k-points, bands at 10 k-points, spin-polarised): 3.7 min on 16 vCPUs (AMD EPYC).", "r²SCAN+U single point with independent-particle optics, 2 runs (16 atoms, 384 k-points, spin-polarised): 76 s (1 k-point for the optics, 54 empty bands) and 14 min (75 empty bands, k·p interpolation between the k-points) on 16 vCPUs.", "Together these used 4.9 vCPU-hours."]}}